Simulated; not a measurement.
{"material": "GaAs/ZnS₀.₁₈₇₅Se₀.₈₁₂₅ on GaAs(110)", "family": "junctions between semiconductors of different families", "design": {"substrate": "GaAs", "face": "110", "first": "GaAs", "second": "ZnS0.1875Se0.8125"}, "junction": "GaAs/ZnS₀.₁₈₇₅Se₀.₈₁₂₅ on GaAs(110)", "substrate": "GaAs", "face": "110", "method": "VASP. Each layer is strained to the substrate's lattice and relaxed in r²SCAN+rVV10. Its band edges are HSE06's, plus the shift that spin–orbit coupling gives the valence edge in r²SCAN. A superlattice of the two, relaxed in r²SCAN, lines them up. An alloy's conduction edge is the centre of its lowest unfolded valley. Its valence edge comes from the centre of its cell's three top levels, split again by the standard three-band formula, with its parents' calculated splitting under this strain and the cell's own strength of spin–orbit coupling.", "check_against_measurements": {"summary": "Against 14 measured junctions between families, the barrier for holes missed by 0.38 eV on average and by up to 0.75. Ten have germanium or its tin alloy as one side, six of them from one laboratory, and all ten steps came out too large in size. Only two join a III–V to a II–VI, and both came out about 0.2 eV too small. The other two, with silicon and copper chloride, came out 0.6 eV too small, and silicon-rich layers were left out of these rules after that was seen. Ten were measured on (001), where the offset depends on the interface's make-up, and all were calculated on (110). Barriers for electrons missed by 0.34 on average, their changes were no better than predicting none, and the gaps weren't scored.", "properties": {"barrier for holes": {"bar": "missed, with values 0.38 eV off on average against a bar of 0.34, though its error in a change is 0.17 where predicting no change has 0.49", "least_change_taken_as_resolved": "0.65 eV"}}, "failed": {"barrier for electrons": "an error in a change of 0.34 eV, against a bar of 0.17 and 0.33 for predicting no change"}}, "limits": "The atoms are at rest and the interfaces abrupt. Each layer is taken as coherent and uniform, whether or not it could be grown so. This method's gaps are mostly too small, by up to about 0.3 eV in cubic III–V compounds, 0.5 in cubic II–VI ones and 0.9 in ZnO, so it can close a narrow gap that is really open. Real interfaces between families mix and dope each other, which is left out. Against the centre of the top levels in cells of 256 atoms, in r²SCAN without spin–orbit coupling, an alloy's valence edge was mostly within 0.04 eV, but up to 0.12 too low in alloys of very unlike anions, whose highest, partly localised level lay up to 0.18 above it. The small cell also mixes the valleys, so the conduction edge can lie 0.3 eV above the cell's lowest level, and is then uncertain by about 0.1.", "definition": "A barrier is the step in energy that a carrier meets in passing from the first layer into the second, as the mean of the superlattice's two interfaces. For electrons it is the second layer's conduction edge less the first's, and for holes the first layer's valence edge less the second's.", "barriers_eV": {"HSE06": {"electrons": 0.038, "holes": 0.99}, "HSE06 with spin–orbit coupling": {"electrons": 0.038, "holes": 1.016}}, "alignment_as_calculated": "of type I, with both carriers in the first layer, though its smaller barrier is near enough to zero for the method's error to change the type", "first_layer": {"material": "GaAs", "cell": "four atoms", "unstrained_a_by_Vegards_law_A": 5.651, "mean_strain_in_plane_percent": 0.0, "strain_along_growth_axis_percent": -0.0, "mean_tensile_stress_in_plane_GPa": -0.0, "mean_bond_lengths_A": {"Ga–As": 2.447}, "band_gap_eV": {"HSE06": 1.412, "HSE06 with spin–orbit coupling": 1.304}, "HSE06_valleys_above_conduction_edge_eV": {"Γ": [-0.0], "L": [0.35, 0.35, 0.35, 0.35], "Δ": [0.62, 0.62, 0.62], "X": [0.65, 0.65, 0.65]}, "r2SCAN_splitting_of_top_two_valence_bands_eV": 0.0, "structure_before_relaxing": {"cell_A": [[3.996, 0.0, 0.0], [0.0, 5.651, 0.0], [0.0, 0.0, 3.996]], "symbols": ["Ga", "As", "Ga", "As"], "positions_A": [[0.0, 0.0, 0.999], [0.0, 1.413, 2.997], [1.998, 2.826, 2.997], [1.998, 4.238, 0.999]]}, "structure_after_relaxing": {"cell_A": [[3.996, 0.0, 0.0], [0.0, 5.651, 0.0], [0.0, 0.0, 3.996]], "symbols": ["Ga", "As", "Ga", "As"], "positions_A": [[0.0, 0.0, 0.999], [0.0, 1.413, 2.997], [1.998, 2.826, 2.997], [1.998, 4.238, 0.999]]}}, "second_layer": {"material": "ZnS0.1875Se0.8125", "cell": "one special quasirandom structure of 32 atoms", "unstrained_a_by_Vegards_law_A": 5.595, "mean_strain_in_plane_percent": 1.0, "strain_along_growth_axis_percent": -0.71, "mean_tensile_stress_in_plane_GPa": 1.3, "mean_bond_lengths_A": {"Zn–S": 2.358, "Zn–Se": 2.451}, "band_gap_eV": {"HSE06": 2.44, "HSE06 with spin–orbit coupling": 2.358}, "HSE06_valleys_above_conduction_edge_eV": {"Γ": [0.0], "L": [1.18, 1.18, 1.32, 1.32], "X": [1.37, 1.38, 1.38], "Δ": [1.49, 1.51, 1.49]}, "splitting_of_top_two_valence_bands_from_its_parents_under_this_strain_eV": 0.073, "small_cells_own_highest_level_above_the_valence_edge_eV": 0.006, "structure_before_relaxing": {"cell_A": [[7.992, 0.0, 0.0], [0.0, 11.302, 0.0], [0.0, 0.0, 7.865]], "symbols": ["Zn", "S", "Zn", "S", "Zn", "Se", "Zn", "Se", "Zn", "S", "Zn", "Se", "Zn", "Se", "Zn", "Se", "Zn", "Se", "Zn", "Se", "Zn", "Se", "Zn", "Se", "Zn", "Se", "Zn", "Se", "Zn", "Se", "Zn", "Se"], "positions_A": [[0.0, 0.0, 0.983], [0.0, 1.413, 2.95], [1.998, 2.826, 2.95], [1.998, 4.238, 0.983], [0.0, 0.0, 4.916], [0.0, 1.413, 6.882], [1.998, 2.826, 6.882], [1.998, 4.238, 4.916], [0.0, 5.651, 0.983], [0.0, 7.064, 2.95], [1.998, 8.476, 2.95], [1.998, 9.889, 0.983], [0.0, 5.651, 4.916], [0.0, 7.064, 6.882], [1.998, 8.476, 6.882], [1.998, 9.889, 4.916], [3.996, 0.0, 0.983], [3.996, 1.413, 2.95], [5.994, 2.826, 2.95], [5.994, 4.238, 0.983], [3.996, 0.0, 4.916], [3.996, 1.413, 6.882], [5.994, 2.826, 6.882], [5.994, 4.238, 4.916], [3.996, 5.651, 0.983], [3.996, 7.064, 2.95], [5.994, 8.476, 2.95], [5.994, 9.889, 0.983], [3.996, 5.651, 4.916], [3.996, 7.064, 6.882], [5.994, 8.476, 6.882], [5.994, 9.889, 4.916]]}, "structure_after_relaxing": {"cell_A": [[7.992, 0.0, 0.0], [0.0, 11.302, 0.0], [0.0, 0.0, 7.856]], "symbols": ["Zn", "S", "Zn", "S", "Zn", "Se", "Zn", "Se", "Zn", "S", "Zn", "Se", "Zn", "Se", "Zn", "Se", "Zn", "Se", "Zn", "Se", "Zn", "Se", "Zn", "Se", "Zn", "Se", "Zn", "Se", "Zn", "Se", "Zn", "Se"], "positions_A": [[0.003, 0.047, 1.045], [0.014, 1.437, 2.937], [1.934, 2.822, 2.888], [1.973, 4.244, 1.006], [0.011, 0.056, 4.844], [0.014, 1.43, 6.881], [1.983, 2.886, 6.94], [1.977, 4.241, 4.893], [0.06, 5.639, 1.044], [0.009, 7.052, 2.932], [1.933, 8.413, 2.944], [1.978, 9.897, 1.002], [0.005, 5.694, 4.846], [0.006, 7.047, 6.886], [1.983, 8.478, 6.875], [1.978, 9.895, 4.889], [3.996, -0.018, 0.995], [3.985, 1.448, 2.939], [6.061, 2.767, 2.941], [6.011, 4.252, 1.002], [3.986, -0.007, 4.899], [3.983, 1.44, 6.883], [6.009, 2.83, 6.878], [6.016, 4.246, 4.889], [3.928, 5.573, 0.996], [3.988, 7.062, 2.933], [6.06, 8.404, 2.936], [6.016, 9.899, 1.002], [3.993, 5.629, 4.899], [3.987, 7.053, 6.888], [6.006, 8.47, 6.881], [6.014, 9.898, 4.888]]}}, "superlattice_before_relaxing": {"cell_A": [[7.992, 0.0, 0.0], [0.0, 11.302, 0.0], [0.0, 0.0, 31.696]], "symbols": ["Ga", "As", "Ga", "As", "Ga", "As", "Ga", "As", "Ga", "As", "Ga", "As", "Ga", "As", "Ga", "As", "Ga", "As", "Ga", "As", "Ga", "As", "Ga", "As", "Ga", "As", "Ga", "As", "Ga", "As", "Ga", "As", "Ga", "As", "Ga", "As", "Ga", "As", "Ga", "As", "Ga", "As", "Ga", "As", "Ga", "As", "Ga", "As", "Ga", "As", "Ga", "As", "Ga", "As", "Ga", "As", "Ga", "As", "Ga", "As", "Ga", "As", "Ga", "As", "Zn", "S", "Zn", "S", "Zn", "Se", "Zn", "Se", "Zn", "S", "Zn", "Se", "Zn", "Se", "Zn", "Se", "Zn", "Se", "Zn", "Se", "Zn", "Se", "Zn", "Se", "Zn", "Se", "Zn", "Se", "Zn", "Se", "Zn", "Se", "Zn", "S", "Zn", "S", "Zn", "Se", "Zn", "Se", "Zn", "S", "Zn", "Se", "Zn", "Se", "Zn", "Se", "Zn", "Se", "Zn", "Se", "Zn", "Se", "Zn", "Se", "Zn", "Se", "Zn", "Se", "Zn", "Se", "Zn", "Se"], "positions_A": [[0.0, 0.0, 0.999], [0.0, 1.413, 2.997], [1.998, 2.826, 2.997], [1.998, 4.238, 0.999], [0.0, 0.0, 4.995], [0.0, 1.413, 6.993], [1.998, 2.826, 6.993], [1.998, 4.238, 4.995], [0.0, 0.0, 8.991], [0.0, 1.413, 10.989], [1.998, 2.826, 10.989], [1.998, 4.238, 8.991], [0.0, 0.0, 12.987], [0.0, 1.413, 14.984], [1.998, 2.826, 14.984], [1.998, 4.238, 12.987], [0.0, 5.651, 0.999], [0.0, 7.064, 2.997], [1.998, 8.476, 2.997], [1.998, 9.889, 0.999], [0.0, 5.651, 4.995], [0.0, 7.064, 6.993], [1.998, 8.476, 6.993], [1.998, 9.889, 4.995], [0.0, 5.651, 8.991], [0.0, 7.064, 10.989], [1.998, 8.476, 10.989], [1.998, 9.889, 8.991], [0.0, 5.651, 12.987], [0.0, 7.064, 14.984], [1.998, 8.476, 14.984], [1.998, 9.889, 12.987], [3.996, 0.0, 0.999], [3.996, 1.413, 2.997], [5.994, 2.826, 2.997], [5.994, 4.238, 0.999], [3.996, 0.0, 4.995], [3.996, 1.413, 6.993], [5.994, 2.826, 6.993], [5.994, 4.238, 4.995], [3.996, 0.0, 8.991], [3.996, 1.413, 10.989], [5.994, 2.826, 10.989], [5.994, 4.238, 8.991], [3.996, 0.0, 12.987], [3.996, 1.413, 14.984], [5.994, 2.826, 14.984], [5.994, 4.238, 12.987], [3.996, 5.651, 0.999], [3.996, 7.064, 2.997], [5.994, 8.476, 2.997], [5.994, 9.889, 0.999], [3.996, 5.651, 4.995], [3.996, 7.064, 6.993], [5.994, 8.476, 6.993], [5.994, 9.889, 4.995], [3.996, 5.651, 8.991], [3.996, 7.064, 10.989], [5.994, 8.476, 10.989], [5.994, 9.889, 8.991], [3.996, 5.651, 12.987], [3.996, 7.064, 14.984], [5.994, 8.476, 14.984], [5.994, 9.889, 12.987], [0.003, 0.047, 17.028], [0.014, 1.437, 18.92], [1.934, 2.822, 18.871], [1.973, 4.244, 16.989], [0.011, 0.056, 20.828], [0.014, 1.43, 22.864], [1.983, 2.886, 22.924], [1.977, 4.241, 20.877], [0.06, 5.639, 17.028], [0.009, 7.052, 18.916], [1.933, 8.413, 18.928], [1.978, 9.897, 16.986], [0.005, 5.694, 20.83], [0.006, 7.047, 22.87], [1.983, 8.478, 22.858], [1.978, 9.895, 20.872], [3.996, 11.284, 16.979], [3.985, 1.448, 18.923], [6.061, 2.767, 18.924], [6.011, 4.252, 16.986], [3.986, 11.295, 20.882], [3.983, 1.44, 22.867], [6.009, 2.83, 22.861], [6.016, 4.246, 20.872], [3.928, 5.573, 16.98], [3.988, 7.062, 18.916], [6.06, 8.404, 18.92], [6.016, 9.899, 16.986], [3.993, 5.629, 20.882], [3.987, 7.053, 22.872], [6.006, 8.47, 22.864], [6.014, 9.898, 20.871], [0.003, 0.047, 24.885], [0.014, 1.437, 26.777], [1.934, 2.822, 26.727], [1.973, 4.244, 24.846], [0.011, 0.056, 28.684], [0.014, 1.43, 30.721], [1.983, 2.886, 30.78], [1.977, 4.241, 28.733], [0.06, 5.639, 24.884], [0.009, 7.052, 26.772], [1.933, 8.413, 26.784], [1.978, 9.897, 24.842], [0.005, 5.694, 28.686], [0.006, 7.047, 30.726], [1.983, 8.478, 30.714], [1.978, 9.895, 28.729], [3.996, 11.284, 24.835], [3.985, 1.448, 26.779], [6.061, 2.767, 26.781], [6.011, 4.252, 24.842], [3.986, 11.295, 28.739], [3.983, 1.44, 30.723], [6.009, 2.83, 30.718], [6.016, 4.246, 28.729], [3.928, 5.573, 24.836], [3.988, 7.062, 26.773], [6.06, 8.404, 26.776], [6.016, 9.899, 24.842], [3.993, 5.629, 28.739], [3.987, 7.053, 30.728], [6.006, 8.47, 30.72], [6.014, 9.898, 28.728]]}, "superlattice_after_relaxing": {"cell_A": [[7.992, 0.0, 0.0], [0.0, 11.302, 0.0], [0.0, 0.0, 31.696]], "symbols": ["Ga", "As", "Ga", "As", "Ga", "As", "Ga", "As", "Ga", "As", "Ga", "As", "Ga", "As", "Ga", "As", "Ga", "As", "Ga", "As", "Ga", "As", "Ga", "As", "Ga", "As", "Ga", "As", "Ga", "As", "Ga", "As", "Ga", "As", "Ga", "As", "Ga", "As", "Ga", "As", "Ga", "As", "Ga", "As", "Ga", "As", "Ga", "As", "Ga", "As", "Ga", "As", "Ga", "As", "Ga", "As", "Ga", "As", "Ga", "As", "Ga", "As", "Ga", "As", "Zn", "S", "Zn", "S", "Zn", "Se", "Zn", "Se", "Zn", "S", "Zn", "Se", "Zn", "Se", "Zn", "Se", "Zn", "Se", "Zn", "Se", "Zn", "Se", "Zn", "Se", "Zn", "Se", "Zn", "Se", "Zn", "Se", "Zn", "Se", "Zn", "S", "Zn", "S", "Zn", "Se", "Zn", "Se", "Zn", "S", "Zn", "Se", "Zn", "Se", "Zn", "Se", "Zn", "Se", "Zn", "Se", "Zn", "Se", "Zn", "Se", "Zn", "Se", "Zn", "Se", "Zn", "Se", "Zn", "Se"], "positions_A": [[-0.001, -0.0, 1.082], [-0.001, 1.501, 3.008], [1.997, 2.916, 3.012], [2.001, 4.274, 0.991], [-0.0, 0.082, 5.006], [-0.0, 1.498, 7.003], [1.997, 2.911, 7.016], [1.997, 4.319, 5.017], [-0.0, 0.085, 8.999], [-0.002, 1.488, 11.001], [1.997, 2.899, 11.013], [1.997, 4.321, 9.017], [0.002, 0.088, 13.011], [0.006, 1.466, 15.021], [1.995, 2.868, 14.965], [2.001, 4.327, 13.006], [-0.0, 5.65, 1.081], [-0.0, 7.15, 3.008], [1.997, 8.566, 3.016], [2.001, 9.928, 1.002], [-0.0, 5.733, 5.006], [0.0, 7.147, 7.003], [1.997, 8.559, 7.01], [1.997, 9.97, 5.017], [0.0, 5.736, 9.0], [-0.001, 7.148, 10.996], [1.997, 8.56, 10.994], [1.997, 9.975, 9.002], [0.001, 5.736, 12.992], [0.011, 7.082, 15.018], [1.996, 8.476, 14.904], [2.0, 9.978, 12.989], [3.995, 0.013, 1.085], [3.995, 1.502, 3.015], [5.993, 2.916, 3.016], [5.989, 4.276, 1.001], [3.995, 0.081, 5.008], [3.995, 1.498, 7.003], [5.994, 2.909, 7.011], [5.994, 4.319, 5.017], [3.996, 0.083, 8.996], [3.998, 1.49, 10.992], [5.994, 2.905, 10.995], [5.994, 4.323, 9.004], [3.994, 0.097, 13.001], [3.99, 1.464, 15.016], [5.997, 2.836, 14.913], [5.992, 4.327, 12.985], [3.995, 5.664, 1.084], [3.995, 7.152, 3.014], [5.993, 8.565, 3.015], [5.99, 9.927, 0.999], [3.995, 5.731, 5.008], [3.995, 7.147, 7.002], [5.994, 8.559, 7.013], [5.994, 9.97, 5.017], [3.996, 5.734, 8.997], [3.997, 7.151, 10.986], [5.994, 8.565, 11.005], [5.994, 9.975, 9.007], [3.995, 5.745, 12.982], [3.985, 7.078, 15.014], [5.997, 8.457, 14.931], [5.991, 9.972, 13.012], [0.002, 0.043, 16.967], [0.015, 1.359, 18.923], [1.937, 2.737, 18.852], [1.976, 4.179, 16.966], [0.009, -0.021, 20.825], [0.012, 1.355, 22.856], [1.984, 2.808, 22.895], [1.979, 4.164, 20.851], [0.071, 5.636, 16.955], [0.012, 6.969, 18.916], [1.934, 8.326, 18.91], [1.979, 9.844, 16.972], [0.006, 5.613, 20.826], [0.007, 6.973, 22.859], [1.984, 8.405, 22.839], [1.978, 9.819, 20.849], [3.999, 11.273, 16.912], [3.987, 1.365, 18.919], [6.062, 2.683, 18.906], [6.012, 4.204, 16.973], [3.989, 11.218, 20.878], [3.984, 1.361, 22.861], [6.006, 2.756, 22.843], [6.015, 4.169, 20.851], [3.92, 5.563, 16.904], [3.989, 6.977, 18.91], [6.063, 8.311, 18.909], [6.017, 9.842, 16.983], [3.993, 5.551, 20.878], [3.986, 6.978, 22.865], [6.004, 8.394, 22.845], [6.015, 9.819, 20.851], [0.003, -0.033, 24.872], [0.013, 1.362, 26.763], [1.933, 2.745, 26.697], [1.972, 4.166, 24.817], [0.004, -0.032, 28.663], [-0.003, 1.363, 30.698], [1.986, 2.821, 30.761], [1.975, 4.158, 28.698], [0.058, 5.559, 24.867], [0.012, 6.965, 26.763], [1.934, 8.33, 26.772], [1.98, 9.818, 24.83], [0.005, 5.609, 28.681], [-0.002, 7.02, 30.701], [1.987, 8.478, 30.778], [1.97, 9.81, 28.715], [4.0, 11.207, 24.832], [3.983, 1.368, 26.78], [6.059, 2.691, 26.769], [6.008, 4.174, 24.828], [3.987, 11.19, 28.725], [3.995, 1.367, 30.704], [6.002, 2.824, 30.777], [6.02, 4.161, 28.722], [3.924, 5.498, 24.829], [3.989, 6.975, 26.776], [6.063, 8.313, 26.759], [6.017, 9.816, 24.828], [3.995, 5.533, 28.742], [3.997, 7.025, 30.707], [6.003, 8.485, 30.767], [6.017, 9.812, 28.699]]}, "run_times": ["r²SCAN+rVV10 relaxation of a strained layer in VASP, 2 runs (4 to 32 atoms): 31 to 2,284 s each on 16 vCPUs (AMD EPYC).", "r²SCAN and HSE06 levels of a strained layer in VASP, 2 runs (4 to 32 atoms): 118 to 1,610 s each on 16 vCPUs (AMD EPYC).", "r²SCAN levels of a strained layer, without and with spin–orbit coupling, in VASP, 2 runs (4 to 32 atoms): 30 to 811 s each on 16 vCPUs (AMD EPYC).", "r²SCAN relaxation of the superlattice in VASP (128 atoms): 4,000 s on 60 vCPUs (AMD EPYC)."]}